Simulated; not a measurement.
{"formula": "Sr6Ag2Zn", "space_group": "Fmmm", "property": "electric field gradients and quadrupole couplings", "method": {"name": "r²SCAN", "program": "dft", "known_error": "In our tests on 74 crystals, 83 quadrupole couplings of various elements lay typically 10% from the measured ones, and within 25% four times in five, though small ones can be far off."}, "notes": ["The gradients are for atoms at rest. Vzz is the tensor's principal value of largest size. A coupling is the size of eQVzz/h, for the isotope's tabulated quadrupole moment Q (Stone, IAEA, INDC(NDS)-0833, 2021). A site's number counts its element's sites in the structure's order."], "caution": "Some of these results are doubtful; see the notes after them.", "values": {"sites": {"Sr1": {"Vzz_1e21_V_per_m2": 0.4, "asymmetry": 0.92, "isotope": "87Sr", "quadrupole_coupling_size_MHz": 2.91, "highest_NQR_line_MHz": 0.45}, "Sr2": {"Vzz_1e21_V_per_m2": -0.22, "asymmetry": 0.11, "isotope": "87Sr", "quadrupole_coupling_size_MHz": 1.64, "highest_NQR_line_MHz": 0.272}, "Ag": {"Vzz_1e21_V_per_m2": 0.85, "asymmetry": 0.49}, "Zn": {"Vzz_1e21_V_per_m2": 0.78, "asymmetry": 0.51, "Vzz_axis": "along b", "isotope": "67Zn", "quadrupole_coupling_size_MHz": 2.31, "highest_NQR_line_MHz": 0.663}}}, "structure": {"cell": {"a": 5.606, "b": 14.365, "c": 16.851}, "sites": [["Sr", "8h", 0, 0.369, 0], ["Sr", "16m", 0, 0.1306, 0.1666], ["Ag", "8i", 0, 0, 0.3354], ["Zn", "4a", 0, 0, 0]], "relaxed_in": "r²SCAN", "starting_structure": "a calculated one from the Alexandria database"}, "ground_state": {"method": "r²SCAN", "program": "dft", "energy_above_hull_meV_per_atom": 31, "magnetic_order": "none"}, "notes_on_the_results": {"notes": ["At Zn, a coarser mesh of k-points changes the gradient by 7%.", "At Sr1, Sr2 and Ag, a coarser mesh of k-points may change the gradient by up to a quarter, or by 0.04 × 10²¹ V/m² where it is small.", "Where the asymmetry is near 1, Vzz's sign and axis say little."]}, "run_times": {"this_property": ["r²SCAN single point with electric field gradients, 2 runs (9 atoms): 16 s (648 k-points) and 26 s (1,280 k-points) on 16 vCPUs (AMD EPYC)."]}}